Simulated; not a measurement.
{"formula": "TmPt2Si2", "space_group": "I4/mmm", "property": "surface energy and work function", "of": {"face": "(0 0 1)", "terminations": ["Tm, with Si at 1.15 Å beneath it as cut", "Si, with 2 Pt at 1.29 Å beneath it as cut"]}, "method": {"name": "r²SCAN on a slab", "program": "our DFT code", "known_error": "In our r²SCAN tests, work functions were 0.2 eV too low on average and up to 0.7 (37 faces of 16 crystals), and five elements' mean surface energies within 21% of measurement; compounds' are untested."}, "notes": ["The surface stress is rough: in our test on one face of a metal, it went from 0.8 to 1.9 N/m with the mesh and the thickness.", "The cut breaks 23.3 Tm–Pt (3.20 Å), 23.3 Tm–Si (3.15 Å) and 5.8 Si–Si (2.29 Å) bonds per nm², for the two new faces together.", "The slab's two sides differ, so its energy and stress are their means, and any pair of numbers is in the order of the terminations.", "The slab is bare and stoichiometric. A learned potential (PET-OMat) chose its cut and starting positions, from which r²SCAN relaxed it, with its middle held. A reconstruction may have been missed, and no other thickness was tried.", "The values leave out spin–orbit coupling.", "The remaining notes are on the crystal's structure and ground state.", "A real form can lie above another if it is made at high pressure or temperature. DFT can also misrank two forms, as r²SCAN puts rutile above anatase, and hcp Co above bcc.", "Tm is calculated as trivalent, with its 4f electrons held in the core, so their moment and levels are left out. Its PAW file is pslibrary's, regenerated with an added f projector that was set by agreement with VASP.", "The ground state's values with spin–orbit coupling are our DFT code's without it, plus the changes that VASP finds in r²SCAN, since our DFT code can't add it with our PAW files that hold 4f electrons in the core."], "caution": "The crystal's structure or ground state is in some doubt; see the notes after the results.", "values": {"mean_surface_energy_J_per_m2": 1.73, "work_function_eV": [2.78, 4.58], "mean_tensile_surface_stress_averaged_over_directions_N_per_m": 0.0, "outer_atoms_move_out_from_slab_middle_A": [{"Tm": -0.37}, {"Si": -0.11}]}, "structure": {"cell": {"a": 4.147, "c": 9.767}, "sites": [["Tm", "2a", 0, 0, 0], ["Pt", "4d", 0, 0.5, 0.25], ["Si", "4e", 0, 0, 0.3825]], "relaxed_in": "r²SCAN", "starting_structure": "a measured one from the Crystallography Open Database", "slab": {"atoms": 15, "thickness_A": 14.7, "surface_cell": {"a": 4.15, "b": 4.15, "gamma": 90.0}}}, "ground_state": {"method": "r²SCAN", "program": "our DFT code", "energy_above_hull_meV_per_atom": 65, "magnetic_order_without_4f_moments": "none"}, "notes_on_the_results": {"notes": ["Another cut of this face gives 1.74 J/m².", "The remaining notes are on the crystal's structure and ground state.", "The crystal lies 65 meV per atom above another structure of this formula, one built by analogy with a form of ErPt₂Si₂, in space group P4/nmm."]}, "run_times": {"this_property": ["The learned potential PET-OMat, first guess at the structure, which DFT may not use (5 atoms): 8 s on 4 vCPUs (Intel Xeon).", "The learned potential PET-OMat, screening and relaxations of candidate slabs, 3 runs (at most 112 atoms): from 38 s (1 face) to 2.7 min (12 faces) on 16 vCPUs (AMD EPYC), summing to 4.0 min.", "Our DFT code, r²SCAN relaxation in a fixed cell, 5 runs (cell with vacuum): from 19 s (15 atoms, 81 k-points, 4 steps) to 2.2 min (40 atoms, 36 k-points, 7 steps) on 16 vCPUs (Intel Xeon), summing to 6.2 min.", "Our DFT code, r²SCAN single point, 6 runs: from 22 s (10 atoms, 1,428 k-points) to 1.9 min (30 atoms, 98 k-points, cell with vacuum) on 16 vCPUs (Intel Xeon), summing to 7.0 min.", "Our DFT code, r²SCAN single point, 4 runs: from 16 s (5 atoms, 14×14×14 k-mesh) to 73 s (5 atoms, 2,548 k-points) on 4 vCPUs (Intel Xeon), summing to 3.2 min.", "Together these used 4.8 vCPU-hours.", "These runs were for 5 cuts of its faces together."]}}